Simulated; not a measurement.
{"formula": "Fe3Al2Si", "space_group": "P-3m1", "property": "relaxed structure and formation energy", "method": {"name": "r²SCAN", "program": "dft", "known_error": "On magnetic metals in our tests, it missed measured formation enthalpies by 0.08 eV per atom and volumes by 2% on average. Its competing phases and elements may have used one too. Put on one zero, their energies agreed within 0.13 meV per atom in nine of ten, but about one magnetic run in fifty ended in another state."}, "notes": ["A learned potential took the relaxation's first steps, and DFT finished it. No distortion of lower symmetry was looked for, except any that an order of spins or orbitals brings, so the crystal may be unstable against one.", "The hull is built from a list of measured and predicted phases of these elements, in the same method. Most of those were relaxed by a learned potential and then loosely by DFT, which in a few left the potential's cell as it was.", "In our tests the cohesive energies of 22 transition metals missed by 0.4 eV per atom on average, and a compound carries its elements' errors in proportion.", "The states at the Fermi level are averaged over about 0.1 eV.", "A label such as Fe1 counts that element's sites, in the structure's order.", "The formation energy is relative to ferromagnetic bcc Fe, fcc Al and diamond Si.", "Our list of phases has no other structure of this formula, so none was compared.", "r²SCAN puts the magnetic metals Cr, Fe and Co too low in energy beside many of their compounds, so one that has been made can seem unstable, most of all where that element is among its competing phases. In our tests, the formation energies of CoSb, Co₂P, Zr₂Co, HfCo₂, FeGe, FeSi and Cr₃Si lay about 0.1 to 0.2 eV per atom above measured ones, but those of Pt's alloys with Cr or Fe (CrPt₃, FePt, FePt₃ and Fe₃Pt) lay about as far below.", "r²SCAN can give a metal moments that are too large, or that the real one lacks, and can choose the wrong order."], "caution": "Some of these results are doubtful; see the notes after them.", "values": {"formation_energy_eV_per_atom": -0.201, "energy_above_hull_meV_per_atom": 66, "cohesive_energy_eV_per_atom": 4.51, "band_gap_eV": 0.0, "states_at_fermi_level_per_eV_per_atom": 0.46, "unenhanced_sommerfeld_coefficient_mJ_per_K2_per_mol_of_atoms": 1.09, "density_g_per_cm3": 6.17, "volume_Å3_per_atom": 11.19, "magnetic_order": "antiferromagnetic", "kind_of_order_is_decided_in_this_method": false, "net_moment_μB_per_formula_unit": 0.0, "dimensions_of_bonding": 3, "is_polar": false, "nearest_neighbours_Å": {"Fe–Si": 2.41, "Fe–Al": 2.42}, "neighbours": {"Fe1": "6 Al at 2.42 Å, 2 Si at 2.45 Å and 6 Fe at 2.86 Å", "Fe2": "3 Si at 2.41 Å, 5 Al (1 at 2.43, 1 at 2.47 and 3 at 2.48 Å) and 6 Fe (3 at 2.74 and 3 at 2.86 Å)", "Al": "8 Fe at 2.42 to 2.48 Å, 3 Al at 2.76 Å and 3 Si at 2.85 Å", "Si": "8 Fe (6 at 2.41 and 2 at 2.45 Å) and 6 Al at 2.85 Å"}, "shortest_distances_of_other_pairs_Å": {"Si–Si": 3.97}, "lowest_mixture_of_other_formulas": [{"formula": "Fe3Al4", "space_group": "C2/m", "share_of_atoms": 0.42, "formation_energy_eV_per_atom": -0.251, "structure_is_by_analogy": true}, {"formula": "Fe6AlSi5", "space_group": "Immm", "share_of_atoms": 0.4, "formation_energy_eV_per_atom": -0.302, "structure_is_by_analogy": true}, {"formula": "Fe2Al", "space_group": "P-3m1", "share_of_atoms": 0.18, "formation_energy_eV_per_atom": -0.227, "structure_is_from": "Alexandria"}], "energy_above_that_mixture_meV_per_atom": 66}, "structure": {"cell": {"a": 3.974, "c": 4.907}, "sites": [["Fe", "1a", 0, 0, 0], ["Fe", "2d", "1/3", "2/3", 0.3474], ["Al", "2d", "1/3", "2/3", 0.8432], ["Si", "1b", 0, 0, 0.5]], "relaxed_in": "r²SCAN", "before_relaxation": {"source": "a calculated one from the Alexandria database", "space_group": "P-3m1", "cell": {"a": 3.993, "c": 4.905}, "sites": [["Fe", "1a", 0, 0, 0], ["Fe", "2d", "1/3", "2/3", 0.3461], ["Al", "2d", "1/3", "2/3", 0.8421], ["Si", "1b", 0, 0, 0.5]]}}, "notes_on_the_results": {"notes": ["The relaxed crystal is itself among the listed phases, one from Alexandria.", "The magnetic order is undecided, since the lowest states are too close to rank with confidence.", "In its magnetic order, a distortion strains the crystal by up to 1.7% and shifts atoms by up to 0.05 Å, which is averaged out in the structure that is given."]}, "run_times": {"relaxation_and_ground_state": ["The learned potential PET-OMat, first guess at the structure, which DFT may not use (6 atoms): 9 s on 4 vCPUs (Intel Xeon).", "r²SCAN single point, 18 runs: from 3 s (6 atoms, 800 k-points, light settings) to 40 s (12 atoms, 400 k-points, spin-polarised, light settings) on 4 vCPUs, summing to 5.7 min.", "r²SCAN single point, 3 runs (12 atoms, spin-polarised): from 4 s (400 k-points, light settings) to 51 s (960 k-points) on 16 vCPUs, summing to 60 s.", "r²SCAN relaxation, 4 runs (spin-polarised): from 19 s (6 atoms, 486 k-points, 10 steps) to 33 s (12 atoms, 243 k-points, 13 steps) on 4 vCPUs, summing to 1.7 min.", "r²SCAN relaxation (12 atoms, 280 k-points, spin-polarised, 6 steps): 5 s on one H100 GPU.", "r²SCAN relaxation (12 atoms, 280 k-points, spin-polarised, 8 steps): 21 s on 16 vCPUs (Intel Xeon).", "r²SCAN single point (6 atoms, 800 k-points, spin-polarised, light settings): 69 s on 4 vCPUs (Intel Xeon Platinum 8488C).", "r²SCAN single point with band energies (12 atoms, 960 k-points, bands at 452 k-points, spin-polarised): 25 s on 16 vCPUs (AMD EPYC).", "Together these used 63 vCPU-minutes and 5 s of an H100."]}}